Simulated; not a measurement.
{"formula": "RbKZn2Sb2", "space_group": "P-3m1", "property": "Mössbauer parameters", "of": {"nucleus": "121Sb"}, "method": {"name": "r²SCAN+rVV10", "program": "dft", "known_error": "In our tests its isomer shifts missed 16 measured ones by 0.5 mm/s on average, and its quadrupole couplings missed 83 measured ones of various elements, three of them Sb's, by 10% in the median."}, "notes": ["The parameters are for atoms at rest. Velocities are for the γ ray of 37.13 keV. The coupling is eQVzz, for the ground level's tabulated quadrupole moment Q of −543 mb (Stone, IAEA, INDC(NDS)-0833, 2021).", "The isomer shift is against InSb, from the density at the nucleus by a straight line that is fitted to the measured shifts of 16 sites. In our tests that line put InSb itself at +0.47 mm/s, and not at zero. How well it ranks similar crystals hasn't been tested.", "Spin–orbit coupling is left out, which can move the gradients at and beside Sb. In our tests it moved some heavy elements' by next to nothing, and Bi's in Bi₂Se₃ by over half.", "The remaining notes are on the crystal's structure and ground state.", "Without spin–orbit coupling, a narrow gap in r²SCAN+rVV10 of a compound of Sb, Te, Hg or Tl can be too wide as well as too narrow.", "With spin–orbit coupling a gap in r²SCAN+rVV10 is usually too narrow, so it needn't be nearer the real one than the gap without."], "structure": {"cell": {"a": 4.519, "c": 10.738}, "sites": [["Rb", "1a", 0, 0, 0], ["K", "1b", 0, 0, 0.5], ["Zn", "2d", "1/3", "2/3", 0.2605], ["Sb", "2d", "1/3", "2/3", 0.7417]], "relaxed_in": "r²SCAN+rVV10", "starting_structure": "a calculated one from the Open Quantum Materials Database"}, "values": {"sites": {"Sb": {"isomer_shift_mm_per_s": 1.32, "quadrupole_coupling_mm_per_s": 5.05, "Vzz_1e21_V_per_m2": -11.5, "asymmetry": 0, "Vzz_axis": "along c"}}}, "ground_state": {"method": "r²SCAN+rVV10", "program": "dft", "energy_above_hull_meV_per_atom": 0, "magnetic_order": "none"}, "notes_on_the_results": {"notes": ["By Löwdin's projections, Sb's valence shell holds 1.77 s and 4.65 p electrons, of which the p orbital along the axis of Vzz holds 1.69 electrons, and the two across it 1.48 each on average. These counts move charge from anions to cations, so they compare only between sites with like neighbours, and to about 0.03 electron. In our tests such counts followed large changes of a gradient, but not always those of about 10%. In a few test crystals an s electron was worth about −19 mm/s of shift, and a p electron +1."]}, "run_times": {"this_property": ["r²SCAN+rVV10 single point with electric field gradients (6 atoms, 243 k-points): 7 s on 4 vCPUs (AMD EPYC).", "r²SCAN+rVV10 single point (6 atoms, 243 k-points): 14 s on 4 vCPUs (AMD EPYC).", "Together these used 84 vCPU-seconds."]}}